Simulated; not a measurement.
{"formula": "Ba2Al3Si", "space_group": "Pmm2", "property": "orbital make-up of the electronic states", "method": {"name": "r²SCAN, with Löwdin's projections of the states", "program": "our DFT code", "known_error": "In our tests on 61 crystals, our DFT code and VASP agreed within 0.05 eV on a centre and 1 point on a share nine times in ten, but another choice of orbitals often changes a share by 10 to 60% of itself, and typically moves a centre by 0.1 eV, or by 0.3 for an early metal's d and 0.7 for a metal's p."}, "notes": ["Our DFT code projects the states on free atoms' orbitals, made orthogonal by Löwdin's method, and our own script averages over energy, so counts and shares are approximate.", "A shell's centre is the mean energy of the middle 80% of its filled states, over all its element's atoms, and its marks are the means around their 10% and 90% points. Its count includes its share of the bonds, so a formally empty shell has one too.", "Energies are from the Fermi level, and states are counted down to −17 eV. A shell may have gaps between its marks, so its centre is a mean and needn't be a level. Weight in a distant band can pull a mark far out, and the centre too.", "Densities of states are of both spins, and are converged to about 5%, except beside narrow peaks and in dips. Those at the Fermi level are averaged over about 0.1 eV, so beside a steep edge they take in its tail.", "The rest of the states lies in shells that aren't named, such as most elements' outer s, or in no orbital, as between the atoms. Most metals' empty p shells aren't projected on, so their neighbours' counts and shares take in part of that weight.", "The empty d shell of Ba is projected on for the shares, and not for the counts.", "The d shell of Ba is wide enough to take in part of the neighbours' states, so its weight at the Fermi level can be too high.", "These states are calculated without spin–orbit coupling, which would split Ba 5p."], "values": {"filled_shells": {"Ba 5p": {"electrons_per_atom": 6.0, "centre_eV": -13.72, "lower_mark_eV": -13.9, "upper_mark_eV": -13.4}, "Al 3p": {"electrons_per_atom": 2.6, "centre_eV": -2.05, "lower_mark_eV": -6.8, "upper_mark_eV": -0.4}, "Si 3p": {"electrons_per_atom": 3.4, "centre_eV": -2.35, "lower_mark_eV": -5.3, "upper_mark_eV": -0.9}}, "states_at_the_fermi_level_per_eV_per_atom": 0.52, "mean_states_per_eV_per_atom_in_ranges_from_the_fermi_level": {"−1.5 to 0 eV": 0.59, "−0.3 to 0 eV": 0.53, "0 to 0.3 eV": 0.51, "0 to 1.5 eV": 0.4}, "shares_at_the_fermi_level_percent": {"Ba 5d": 48, "Al 3p": 40, "Si 3p": 6, "the rest": 5}, "states_at_the_fermi_level_per_eV_per_atom_of_its_element": {"Ba 5d": 0.75, "Al 3p": 0.42, "Si 3p": 0.18}}, "structure": {"cell": {"a": 4.456, "b": 5.198, "c": 7.716}, "sites": [["Ba", "1a", 0, 0, 0], ["Ba", "1c", 0.5, 0, 0.4884], ["Al", "1b", 0, 0.5, 0.3235], ["Al", "1b", 0, 0.5, 0.6637], ["Al", "1d", 0.5, 0.5, 0.8331], ["Si", "1d", 0.5, 0.5, 0.1587]], "relaxed_in": "r²SCAN", "starting_structure": "a calculated one from the Alexandria database"}, "ground_state": {"method": "r²SCAN", "program": "our DFT code", "energy_above_hull_meV_per_atom": 15, "magnetic_order": "none"}, "notes_on_the_results": {"notes": ["Within 1.5 eV of the Fermi level the density of states, per eV and atom and averaged over about 0.1 eV, is highest (0.88) at −0.75 eV. It stays above half of that from −2.43 to −0.53 eV, which reaches beyond those 1.5 eV. Within 1.5 eV of the Fermi level it is lowest (0.32) at +1.20 eV."]}, "run_times": {"this_property": ["Our DFT code, r²SCAN single point with density of states, 2 runs (6 atoms, 280 k-points, 1,755-point k-mesh for the density of states): 13 to 28 s each on 16 vCPUs (AMD EPYC).", "Of these, the runs added for the analysis of the shells (methods run: r²SCAN) used 7.5 vCPU-minutes.", "Of these, the runs added for the analysis of the Fermi level (methods run: r²SCAN) used 3.5 vCPU-minutes.", "A calculation may also rest on runs that weren't added for it."]}}